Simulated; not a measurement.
{"formula": "Ti3Sb", "space_group": "Pmmn", "property": "Bader charges", "method": {"name": "r²SCAN, with Bader's analysis of the density", "program": "our DFT code", "known_error": "In our tests on over 100 crystals, our DFT code's and VASP's mean charges of an element differed by 0.01 e in the median, and by about 0.3 e at most, in perchlorates, where our DFT code's match a calculation with all the electrons."}, "notes": ["A Bader charge is not an oxidation state: in a salt it's usually smaller, and in an alloy it also counts how the atoms share the space.", "Our own script averages the atoms' charges, and gives any maximum of the density on a bond between two like atoms of a non-metal or metalloid to those atoms.", "Electrons between the atoms, as in an electride, count as an atom's unless the density has a maximum there.", "The values leave out spin–orbit coupling.", "The remaining notes are on the crystal's structure and ground state.", "r²SCAN can give a metal moments that are too large, or that the real one lacks, and can choose the wrong order."], "caution": "The crystal's structure or ground state is in some doubt; see the notes after the results.", "values": {"mean_charges_e": {"Ti": 0.57, "Sb": -1.7}, "mean_basin_volumes_Å3": {"Ti": 14.3, "Sb": 28.3}}, "structure": {"origin_choice": 2, "cell": {"a": 4.777, "b": 5.698, "c": 5.239}, "sites": [["Ti", "2a", 0.25, 0.25, 0.1474], ["Ti", "4e", 0.25, 0.5004, 0.6412], ["Sb", "2b", 0.25, 0.75, 0.1587]], "relaxed_in": "r²SCAN", "starting_structure": "a calculated one from the Open Quantum Materials Database"}, "ground_state": {"method": "r²SCAN", "program": "our DFT code", "energy_above_hull_meV_per_atom": 61, "magnetic_order": "antiferromagnetic"}, "notes_on_the_results": {"notes": ["The remaining notes are on the crystal's structure and ground state.", "The crystal lies 61 meV per atom above another structure of this formula, a measured one (COD 1531827) in space group Pm-3n."]}, "run_times": {"this_property": ["Our DFT code, r²SCAN single point with Bader charges (16 atoms, 336 k-points, spin-polarised): 37 s on 16 vCPUs (AMD EPYC)."]}}